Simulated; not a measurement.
{"formula": "MgAu3Zn2", "space_group": "P4/mmm", "property": "plasma frequency and Fermi velocity", "method": {"name": "r²SCAN", "program": "The DFT code and BoltzTraP2 26.3.1", "known_error": "In our tests on 28 metals, its plasma frequencies missed the measured ones by 13% in the median and were mostly too high, most of all in the magnets Fe and FeSn, at 1.7 and 2.6 times the measured."}, "notes": ["BoltzTraP2 interpolated the bands from 1276 irreducible k-points. The sums over the Fermi surface are at 300 K, without spin–orbit coupling. The plasma frequency is Drude's, unscreened. All electrons are taken to have one mean free path λ, which isn't calculated. Correlations that make electrons heavier are left out."], "structure": {"cell": {"a": 3.208, "c": 9.458}, "sites": [["Mg", "1a", 0, 0, 0], ["Au", "1d", 0.5, 0.5, 0.5], ["Au", "2h", 0.5, 0.5, 0.1787], ["Zn", "2g", 0, 0, 0.3383]], "relaxed_in": "r²SCAN", "starting_structure": "a calculated one from the Alexandria database"}, "values": {"plasma_frequency_eV": 8.34, "rms_fermi_velocity_1e5_m_per_s": 13.7, "resistivity_times_mean_free_path_1e-16_ohm_m2": 9.91, "lowest_plasma_frequency_eV": 7.29, "highest_plasma_frequency_eV": 8.83, "resistivity_times_mean_free_path_along_best_axis_1e-16_ohm_m2": 8.97, "resistivity_times_mean_free_path_along_worst_axis_1e-16_ohm_m2": 12.5}, "ground_state": {"method": "r²SCAN", "program": "dft", "energy_above_hull_meV_per_atom": 7, "magnetic_order": "none"}, "notes_on_the_results": {"notes": ["The plasma frequency is 8.83 eV in the ab plane and 7.29 along c, with a root mean square of 8.34. On their own k-mesh, these sums have 0.23 states per eV and atom at the Fermi level.", "The resistivity times λ is 8.97 × 10⁻¹⁶ Ω m² in the ab plane and 12.5 along c, with a harmonic mean of 9.91."]}, "run_times": {"this_property": ["r²SCAN single point with band energies, 5 runs (6 atoms, 432 k-points): from 10 s (bands at 84 k-points) to 29 s (bands at 320 k-points) on 4 vCPUs (AMD EPYC), summing to 1.8 min.", "r²SCAN single point with band energies, 2 runs (6 atoms, 432 k-points): 12 s (bands at 484 k-points) and 13 s (bands at 1,276 k-points) on 16 vCPUs (AMD EPYC).", "BoltzTraP2, band interpolation and Boltzmann transport, 4 runs (6 atoms, 5 bands): from 10 s (84 irreducible k-points) to 26 s (1,276 irreducible k-points) on 4 vCPUs (AMD EPYC), summing to 60 s.", "Together these used 18 vCPU-minutes."]}}